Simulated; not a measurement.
{"formula": "SnGe3Se4", "space_group": "Pm", "property": "Pockels effect", "method": {"name": "r²SCAN perturbation theory for χ⁽²⁾, the Raman tensors and the Born charges, and r²SCAN+rVV10 finite displacements for the vibrations at Γ, in a clamped cell at 0 K and at low optical frequency", "program": "The DFT code, with our own scripts for combining those by Veithen, Gonze and Ghosez's formula", "known_error": "In our tests on three crystals whose gaps in r²SCAN are under 1.5 eV, CdSe's r was 0.9 times the measured one, GaAs's 1.4 times, and CuCl's had the wrong sign."}, "notes": ["r is in Voigt's notation, with x, y and z along a, b and c. Symmetry gives the entries that aren't listed, and all change sign in the inverted crystal.", "Each largest value is over all polarisations of the light and directions of the field. The field's sense, which isn't given, is the one that makes r positive, and its parts' signs follow that.", "A field E changes the refractive index n by −n³rE/2.", "The electrons' and the ions' parts are given for the six largest entries only.", "Where a cation has a lone pair, as Pb, Bi and Sn can, r²SCAN can greatly overstate the polar distortion, as it did in PbTiO₃ and Sn₂P₂S₆.", "The values leave out spin–orbit coupling."], "caution": "The crystal's structure or ground state is in some doubt; see the notes after the results.", "structure": {"cell": {"a": 4.566, "b": 3.876, "c": 11.079, "beta": 90.21}, "sites": [["Sn", "1a", 0, 0, 0], ["Ge", "1a", 0.2715, 0, 0.5082], ["Ge", "1b", 0.5188, 0.5, 0.265], ["Ge", "1b", 0.7759, 0.5, 0.757], ["Se", "1a", 0.4085, 0, 0.7345], ["Se", "1a", 0.8878, 0, 0.2455], ["Se", "1b", 0.4122, 0.5, 0.0387], ["Se", "1b", 0.9045, 0.5, 0.5341]], "relaxed_in": "r²SCAN+rVV10", "starting_structure": "a calculated one from the Open Quantum Materials Database"}, "values": {"largest_r_pm_per_V": 4.31, "largest_n3r_pm_per_V": 208, "largest_n3r_over_the_permittivity_along_the_field_pm_per_V": 9.9, "of_the_largest_r": {"light_polarised": "at θ = 5° from z and φ = 0° from x", "field": "along c", "electrons_part_pm_per_V": 0.44, "ions_part_pm_per_V": 3.86, "clamped_permittivity_along_the_field": 21.2, "vibrations_that_give_most": [{"frequency_cm-1": 153, "part_pm_per_V": 2.98, "kinetic_energy": "61% on Se and 34% on Sn"}, {"frequency_cm-1": 183, "part_pm_per_V": -2.3, "kinetic_energy": "53% on Se and 46% on Ge"}, {"frequency_cm-1": 174, "part_pm_per_V": 1.27, "kinetic_energy": "51% on Se and 49% on Ge"}]}, "r_pm_per_V": {"r33": 4.28, "r11": 1.42, "r51": 0.79, "r13": 0.78, "r62": -0.67, "r53": 0.32, "r42": 0.21, "r31": -0.12, "r23": 0.04, "r21": -0.01}, "electrons_parts_pm_per_V": {"r33": 0.45, "r11": -1.06, "r51": 0.42, "r13": 0.4, "r62": -1.48, "r53": -0.06}, "ions_parts_pm_per_V": {"r33": 3.83, "r11": 2.48, "r51": 0.37, "r13": 0.37, "r62": 0.81, "r53": 0.37}, "refractive_indices_for_light_polarised": {"at θ = 53° from z and φ = 180° from x": 3.573, "at θ = 37° from z and φ = 0° from x": 3.67, "along b": 3.788}}, "ground_state": {"method": "r²SCAN+rVV10", "program": "dft", "energy_above_hull_meV_per_atom": 30, "magnetic_order": "none"}, "notes_on_the_results": {"notes": ["The electrons' response keeps r²SCAN's own gap, which is about 1.0 eV on its k-mesh, though a mesh can miss the band edges. The cell is clamped, as above its acoustic resonances, so the part that a piezoelectric strain adds is left out.", "The product n³r is largest for about the same light and field as r.", "The ratio of n³r to the clamped permittivity along the field is largest for about the same light and field as r.", "The remaining notes are on the crystal's structure and ground state.", "At its size, the gap in r²SCAN+rVV10 is typically 20 to 40% too narrow, by our tests, and can be under half the real one."]}, "run_times": {"this_property": ["r²SCAN DFPT Raman tensors and χ⁽²⁾ with their ground state (8 atoms, 60 k-points, 840-point k-mesh for the density and further k-points of its own for the field's response): 18 min on 16 vCPUs (Intel Xeon).", "r²SCAN+rVV10 finite-difference Γ-point phonons with their ground state (8 atoms, 120 k-points): 96 s on 16 vCPUs (AMD EPYC).", "r²SCAN DFPT permittivity and Born charges with their ground state (8 atoms, 120 k-points, 360-point k-mesh for the density and further k-points of its own for the field's response): 2.2 min on 16 vCPUs (AMD EPYC).", "Together these used 5.9 vCPU-hours."]}}